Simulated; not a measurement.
{"formula": "CdZnGe2P4", "space_group": "I-4", "property": "point defect", "of": {"defect": "O on P's site"}, "method": {"name": "r²SCAN supercell at one k-point, searched from several starting structures in PBEsol, corrected for its size, and set against HSE06's band edges", "program": "VASP 6.6.1, with our DFT code for the band edges and the permittivity, and pydefect 0.10.1 for the correction", "known_error": "Twenty donors' levels were 0.15 eV from measured ones on average, but the seven deeper than 0.1 eV were 0.4 off and the worst 1.4; formation energies were 0.5 eV off for Schottky and Frenkel pairs, nearly all in halides, and a like calculation of neutral oxygen vacancies was 0.8 eV off."}, "notes": ["Charges from +1 to −3 were calculated, in a supercell of 48 atoms whose images lie 10.4 Å apart. There, at one mean-value k-point, away from Γ, VASP relaxed 19 defect structures with PBEsol, and then, with r²SCAN, the best at each charge that the defect held. A relaxation stops, often at its first step in the second functional, once it is predicted to gain under 4 meV more in the first or 8 meV in the second, and that gain is counted. One that runs out of steps may have up to 50 meV left. The size correction (after Kumagai and Oba) uses a static permittivity of 12.8 to 12.9 by axis.", "O₂ is taken as no richer than at 1000 K and 1 bar, and all else is at 0 K.", "The remaining notes are on the crystal's structure and ground state.", "The gap in r²SCAN is typically 20 to 30% too narrow, by our tests."], "caution": "Some of these results are doubtful; see the notes after them.", "structure": {"cell": {"a": 5.594, "c": 10.817}, "sites": [["Cd", "2a", 0, 0, 0], ["Zn", "2c", 0, 0.5, 0.25], ["Ge", "2b", 0, 0, 0.5], ["Ge", "2d", 0, 0.5, 0.75], ["P", "8g", 0.2311, 0.2379, 0.6302]], "relaxed_in": "r²SCAN", "starting_structure": "a calculated one from the Open Quantum Materials Database"}, "values": {"host_band_gap_eV": 1.84, "stable_charges": [1, 0, -1], "transition_levels": [{"charges": "+1/0", "above_valence_band_eV": 0.91, "below_conduction_band_eV": 0.93}, {"charges": "0/-1", "above_valence_band_eV": 0.93, "below_conduction_band_eV": 0.92}], "formation_energy_with_fermi_level_at_valence_band_top_eV": {"+1": 1.1, "0": 2.01, "-1": 2.93, "-2": 5.02, "-3": 7.05}, "formation_energy_with_fermi_level_in_mid_gap_eV": 2.01, "growth_for_these_energies": {"favours_the_defect": "most", "chemical_potentials_from_elements_at_0_K_eV": {"O": -3.24, "P": -0.32}, "in_equilibrium_with": ["the phases into which the crystal would decompose, in its place", "elemental Ge", "solid CdGeP₂ from the Materials Project", "solid Cd₃P₂ from the Materials Project", "solid Cd₂P₂O₇ from the Materials Project"]}, "unpaired_electrons": {"+1": 0, "0": 1, "-1": 0}, "capture_of_a_carrier": {"charge_before": -1, "captures": "hole", "zero_phonon_line_eV": 0.93, "relaxation_energy_eV": 0.27, "mean_phonon_energy_meV": 26, "huang_rhys_factor": 10.4, "classical_barrier_to_nonradiative_capture_eV": 0.41, "emission_peak_if_radiative_eV": 0.66, "emission_width_at_300_K_eV": 0.29}}, "ground_state": {"method": "r²SCAN", "program": "our DFT code", "energy_above_hull_meV_per_atom": 12, "magnetic_order": "none"}, "notes_on_the_results": {"notes": ["Aligned by the mean electrostatic potential, HSE06's valence-band top lies 0.27 eV below r²SCAN's, and its conduction-band bottom 0.19 eV above r²SCAN's, whose gap is 1.38 eV with the supercell's settings. Unless it is said below, a deep level stays put while those edges move, so its depth changes by that edge's shift.", "At a charge of +1, it has 2 Ge at 1.93 Å and 1 Cd at 2.48 Å, where P had 2 Ge at 2.34 Å, 1 Zn at 2.39 Å and 1 Cd at 2.53 Å (of which 1 Zn is now 3.41 Å away), and lies 0.6 Å off the site. At a charge of 0, with one unpaired electron and 40% of the atoms' spin on one Ge, it has 1 Ge at 1.84 Å, 1 Zn at 2.04 Å and 1 Cd at 2.31 Å, where P had 2 Ge at 2.34 Å, 1 Zn at 2.39 Å and 1 Cd at 2.53 Å (of which 1 Ge is now 2.97 Å away), and lies 0.6 Å off the site. At a charge of −1, it has 1 Ge at 1.82 Å, 1 Zn at 2.01 Å and 1 Cd at 2.29 Å, where P had 2 Ge at 2.34 Å, 1 Zn at 2.39 Å and 1 Cd at 2.53 Å (of which 1 Ge is now 2.96 Å away), and lies 0.8 Å off the site.", "At a charge of −3 it or the atoms near it can rearrange, but the best such structure that was found misses being stable by 0.43 eV where it comes nearest: it has 1 Ge at 1.89 Å, 1 Zn at 1.92 Å and 1 Cd at 2.22 Å, where P had 2 Ge at 2.34 Å, 1 Zn at 2.39 Å and 1 Cd at 2.53 Å (of which 1 Ge is now 3.03 Å away), and lies 1.0 Å off the site, and one Ge atom has moved 0.8 Å towards the defect's site.", "These energies put the crystal 12 meV per atom above its competing phases of other formulas, which is within the functional's error, so it is taken as level with them, which narrows the chemical potentials' range or fixes them.", "At a charge of −1 the defect can capture a hole from the valence-band top, which frees 0.93 eV. The atoms then move, by 3.0 amu^½ Å in mass-weighted distance, and give 0.27 eV to phonons, so the emission peaks at 0.66 eV. Of that relaxation, 0.02 eV is the correction for the cell's size, mostly for the ions' polarisation beyond it. The motion and its forces are only those within the cell. By the forces that set off that motion, the phonons' mean energy is 26 meV, and so the Huang–Rhys factor is 10. That makes the band 0.19 eV wide at half its height in the cold, and 0.29 eV at 300 K. The two states' parabolas cross 0.41 eV up, which is the classical barrier to capture without light. Any error in HSE06's gap passes into these energies. Stiff modes rule the phonons' mean energy, so the Huang–Rhys factor is a lower bound. In our tests in GaN, this method's emission peaks were 0.15 to 0.9 eV too low.", "The size correction reaches 1.5 eV, so the energy at a charge of −3 is less sure. The charge 0 is stable by only 0.01 eV, which is within this method's error, so it may not be stable at all. Only the nearest neighbours are listed, so longer bonds may be left out."]}, "run_times": {"this_property": ["Our DFT code, r²SCAN single point (8 atoms, 4×4×4 k-mesh): 5 s on 4 vCPUs (Intel Xeon 6975P-C).", "Our DFT code, HSE06 single point with band energies (8 atoms, 5×5×5 k-mesh, bands at 2 k-points): 71 s on 16 vCPUs (AMD EPYC).", "Our DFT code, r²SCAN single point with band energies (8 atoms, 128 k-points, bands at 4 k-points): 6 s on 4 vCPUs (AMD EPYC).", "Our DFT code, r²SCAN DFPT Γ-point phonons, permittivity and Born charges with their ground state (8 atoms, 128 k-points, 9×9×9 k-mesh for the density and further k-points of its own for the field's response): 1.7 min on 16 vCPUs (AMD EPYC).", "pydefect, finite-size charge corrections, 21 runs: 2 to 4 s each on 4 vCPUs (AMD EPYC), summing to 50 s.", "Its runs, timed or not, include those on the perfect crystal, and any on an element, but not those behind its hull of competing phases."]}}